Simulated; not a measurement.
{"series": "Core levels of the products of the adsorption of Si2H6 on bare silicides and aluminides", "what_changes": "the compound", "about": "These values are gathered from the members' own records, and the series may have further members that aren't given here. A pair of members is compared in the methods that have both. The methods disagree on it if two put it in opposite orders, each by more than any stated margin, and it's otherwise too close to tell if one is within that margin. Signs are counted likewise. A percentage is null where the mean size is within the margin. Agreement between methods doesn't show that they're right.", "quantities": [{"quantity": "Si 2p3/2 binding energy from the Fermi level, in eV", "methods_and_checks": ["Plane-wave PAW DFT in VASP 6.6.1, as the difference of total energies with and without a core hole, corrected on a surface for the hole's periodic images. Each functional takes the same structure, which r²SCAN+rVV10 in our DFT code relaxed, mostly from a learned potential's proposal. Each element's binding energies are tied to one measured line, so the functionals' agreement on their size shows little, and it's their changes between members that test them. The runs have a frozen core, and on our test molecules r²SCAN's 2p shifts of Al, Si, P and S were on average 6 to 7% larger than all-electron PySCF's, by up to 0.6 eV, and some metals' were off by as large a share or more. A small shift whose initial- and final-state parts nearly cancel can be off by a larger one. A member with unlike atoms of an element gives the sort that its note names. Unless the quantity names an element, that atom can be of another element from one member to the next, as the one that binds comes first. Outside metals each face has its own zero, its vacuum level, so a change of binding energy between faces includes that of their potentials, and spectra wouldn't show it as it stands. Members can differ in their site and coverage, and their own records have the known errors."], "members": [{"member": "bare C54-TiSi₂(001)", "note": "2p3/2 of Si in SiH3, bonded to 3 H, and to 2 Si and 2 Ti of the surface; its sort is unchecked against measurements", "r²SCAN": 100.17, "RPBE": 100.18, "PBEsol": 100.22}, {"member": "bare CoSi₂(111), ending in a Si–Co–Si trilayer", "note": "2p3/2 of Si in SiH3, bonded to 3 H, and to Co and Si of the surface; its sort is unchecked against measurements", "r²SCAN": 99.9, "RPBE": 99.93, "PBEsol": 99.95}, {"member": "bare NiSi(010), in the setting Pnma, whose b is the shortest axis", "note": "2p3/2 of Si in SiH2, bonded to 2 H, and to 2 Ni of the surface; its sort is unchecked against measurements", "r²SCAN": 99.16, "RPBE": 99.24, "PBEsol": 99.3}, {"member": "bare RuAl(110)", "note": "2p3/2 of Si in SiH, bonded to H, and to 2 Ru of the surface; its sort is unchecked against measurements", "r²SCAN": 99.11, "RPBE": 99.19, "PBEsol": 99.3}], "agreement": {"margin": 0.1, "all methods": {"on_each_member's_sign": {"agree": 4, "disagree": 0}, "on_each_pair's_order": {"agree": 5, "disagree": 0, "too_close_to_tell": 1}}, "RPBE against r²SCAN": {"on_each_member's_sign": {"agree": 4, "disagree": 0}, "on_each_pair's_order": {"agree": 5, "disagree": 0, "too_close_to_tell": 1}, "mean_difference": 0.05, "mean_absolute_difference_as_percent_of_the_mean_size": 0.1, "mean_absolute_difference_in_changes_between_members_as_percent_of_their_mean_size": 6.6}, "PBEsol against r²SCAN": {"on_each_member's_sign": {"agree": 4, "disagree": 0}, "on_each_pair's_order": {"agree": 5, "disagree": 0, "too_close_to_tell": 1}, "mean_difference": 0.107, "mean_absolute_difference_as_percent_of_the_mean_size": 0.1, "mean_absolute_difference_in_changes_between_members_as_percent_of_their_mean_size": 13.0}}}, {"quantity": "shift from free Si2H6's Si bonded to 3 H and Si, in eV", "methods_and_checks": ["Plane-wave PAW DFT in VASP 6.6.1, as the difference of total energies with and without a core hole, corrected on a surface for the hole's periodic images. Each functional takes the same structure, which r²SCAN+rVV10 in our DFT code relaxed, mostly from a learned potential's proposal. Each element's binding energies are tied to one measured line, so the functionals' agreement on their size shows little, and it's their changes between members that test them. The runs have a frozen core, and on our test molecules r²SCAN's 2p shifts of Al, Si, P and S were on average 6 to 7% larger than all-electron PySCF's, by up to 0.6 eV, and some metals' were off by as large a share or more. A small shift whose initial- and final-state parts nearly cancel can be off by a larger one. A member with unlike atoms of an element gives the sort that its note names. Unless the quantity names an element, that atom can be of another element from one member to the next, as the one that binds comes first. Outside metals each face has its own zero, its vacuum level, so a change of binding energy between faces includes that of their potentials, and spectra wouldn't show it as it stands. Members can differ in their site and coverage, and their own records have the known errors."], "members": [{"member": "bare C54-TiSi₂(001)", "note": "2p3/2 of Si in SiH3, bonded to 3 H, and to 2 Si and 2 Ti of the surface; counted from free Si2H6's Si bonded to 3 H and Si; its sort is unchecked against measurements", "r²SCAN": -2.65, "RPBE": -2.74, "PBEsol": -2.56}, {"member": "bare CoSi₂(111), ending in a Si–Co–Si trilayer", "note": "2p3/2 of Si in SiH3, bonded to 3 H, and to Co and Si of the surface; counted from free Si2H6's Si bonded to 3 H and Si; its sort is unchecked against measurements", "r²SCAN": -1.39, "RPBE": -1.58, "PBEsol": -1.47}, {"member": "bare NiSi(010), in the setting Pnma, whose b is the shortest axis", "note": "2p3/2 of Si in SiH2, bonded to 2 H, and to 2 Ni of the surface; counted from free Si2H6's Si bonded to 3 H and Si; its sort is unchecked against measurements", "r²SCAN": -2.7, "RPBE": -2.8, "PBEsol": -2.59}, {"member": "bare RuAl(110)", "note": "2p3/2 of Si in SiH, bonded to H, and to 2 Ru of the surface; counted from free Si2H6's Si bonded to 3 H and Si; its sort is unchecked against measurements", "r²SCAN": -2.72, "RPBE": -2.8, "PBEsol": -2.52}], "agreement": {"margin": 0.1, "all methods": {"on_each_member's_sign": {"agree": 4, "disagree": 0}, "on_each_pair's_order": {"agree": 3, "disagree": 0, "too_close_to_tell": 3}}, "RPBE against r²SCAN": {"on_each_member's_sign": {"agree": 4, "disagree": 0}, "on_each_pair's_order": {"agree": 3, "disagree": 0, "too_close_to_tell": 3}, "mean_difference": -0.115, "mean_absolute_difference_as_percent_of_the_mean_size": 4.9, "mean_absolute_difference_in_changes_between_members_as_percent_of_their_mean_size": 8.4}, "PBEsol against r²SCAN": {"on_each_member's_sign": {"agree": 4, "disagree": 0}, "on_each_pair's_order": {"agree": 3, "disagree": 0, "too_close_to_tell": 3}, "mean_difference": 0.08, "mean_absolute_difference_as_percent_of_the_mean_size": 5.1, "mean_absolute_difference_in_changes_between_members_as_percent_of_their_mean_size": 21.3}}}, {"quantity": "shift from the substrate's own line, of a surface atom that the species has changed, in eV", "methods_and_checks": ["Plane-wave PAW DFT in VASP 6.6.1, as the difference of total energies with and without a core hole, corrected on a surface for the hole's periodic images. Each functional takes the same structure, which r²SCAN+rVV10 in our DFT code relaxed, mostly from a learned potential's proposal. Each element's binding energies are tied to one measured line, so the functionals' agreement on their size shows little, and it's their changes between members that test them. The runs have a frozen core, and on our test molecules r²SCAN's 2p shifts of Al, Si, P and S were on average 6 to 7% larger than all-electron PySCF's, by up to 0.6 eV, and some metals' were off by as large a share or more. A small shift whose initial- and final-state parts nearly cancel can be off by a larger one. A member with unlike atoms of an element gives the sort that its note names. Unless the quantity names an element, that atom can be of another element from one member to the next, as the one that binds comes first. Outside metals each face has its own zero, its vacuum level, so a change of binding energy between faces includes that of their potentials, and spectra wouldn't show it as it stands. Members can differ in their site and coverage, and their own records have the known errors."], "members": [{"member": "bare C54-TiSi₂(001)", "note": "2p3/2 of surface Ti bonded to H and 8 Si, and to Si of the species; its sort is unchecked against measurements", "r²SCAN": 0.28, "RPBE": 0.27, "PBEsol": 0.27}, {"member": "bare CoSi₂(111), ending in a Si–Co–Si trilayer", "note": "2p3/2 of surface Si bonded to H, 3 Co and 3 Si, and to Si of the species; its sort is unchecked against measurements", "r²SCAN": 0.04, "RPBE": 0.02, "PBEsol": 0.01}, {"member": "bare NiSi(010), in the setting Pnma, whose b is the shortest axis", "note": "2p3/2 of surface Ni bonded to 4 Si, and to 2 Si of the species; its sort is unchecked against measurements", "r²SCAN": -0.1, "RPBE": -0.1, "PBEsol": -0.11}, {"member": "bare RuAl(110)", "note": "3d5/2 of surface Ru bonded to H, 6 Al and 4 Ru, and to Si of the species; its sort is unchecked against measurements", "r²SCAN": 0.38, "RPBE": 0.36, "PBEsol": 0.33}], "agreement": {"margin": 0.1, "all methods": {"on_each_member's_sign": {"agree": 2, "disagree": 0, "too_close_to_tell": 2}, "on_each_pair's_order": {"agree": 5, "disagree": 0, "too_close_to_tell": 1}}, "RPBE against r²SCAN": {"on_each_member's_sign": {"agree": 2, "disagree": 0, "too_close_to_tell": 2}, "on_each_pair's_order": {"agree": 5, "disagree": 0, "too_close_to_tell": 1}, "mean_difference": -0.0125, "mean_absolute_difference_as_percent_of_the_mean_size": 6.3, "mean_absolute_difference_in_changes_between_members_as_percent_of_their_mean_size": 4.2}, "PBEsol against r²SCAN": {"on_each_member's_sign": {"agree": 2, "disagree": 0, "too_close_to_tell": 2}, "on_each_pair's_order": {"agree": 5, "disagree": 0, "too_close_to_tell": 1}, "mean_difference": -0.025, "mean_absolute_difference_as_percent_of_the_mean_size": 12.5, "mean_absolute_difference_in_changes_between_members_as_percent_of_their_mean_size": 8.3}}}]}